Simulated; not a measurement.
{"formula": "CaMg3Pd2", "space_group": "P6/mmm", "property": "magnetic moments under pressure", "method": {"name": "r²SCAN, from cells of slightly less and more volume with the shape and atoms relaxed, at 0 K", "program": "dft", "known_error": "In our tests of r²SCAN on three strongly magnetic metals, the net moment's fall with pressure was within 12% of the measured one in two of them, but three times too small in YFe₂, and in 29 crystals whose d ln m/d ln V was 1 or more, another meta-GGA found no magnetic order in half, and typically differed by a factor of two in the rest."}, "caution": "The crystal's structure or ground state is in some doubt; see the notes after the results.", "values": {"log_moment_slope_with_log_volume": 0.07, "hydrostatic_bulk_modulus_GPa": 58.4}, "structure": {"cell": {"a": 5.849, "c": 4.221}, "sites": [["Ca", "1a", 0, 0, 0], ["Mg", "3g", 0.5, 0, 0.5], ["Pd", "2c", "1/3", "2/3", 0]], "relaxed_in": "r²SCAN", "starting_structure": "a calculated one from the Alexandria database"}, "ground_state": {"method": "r²SCAN", "program": "dft", "energy_above_hull_meV_per_atom": 62, "magnetic_order": "ferromagnetic", "kind_of_order_is_decided_in_this_method": false}, "notes_on_the_results": {"notes": ["With 2% less and more volume (steps of 0.02 in ln V), and the shape and atoms relaxed, in the same magnetic order, the pressure changes by +1.22 and −1.12 GPa, which is a bulk modulus of 58.4 GPa. Each 1% of volume changes a by 0.43% and c by 0.15%.", "The integral of the spin density's size, which is 0.10 μB per atom, changes by −0.16% when squeezed and by +0.12% when stretched, so d ln m/d ln V is 0.07. The net moment changes by −0.002 and +0.003 μB per formula unit.", "The remaining notes are on the crystal's structure and ground state.", "The magnetic order is undecided, since no order with opposed spins was tried. DFT often gives a metal weak moments that the real one lacks, so this one's may not be real."]}, "run_times": {"this_property": ["r²SCAN relaxation in a fixed cell, 7 runs (6 atoms, 972 k-points, spin-polarised, 1 step): 6 to 19 s each on 16 vCPUs, summing to 88 s."]}}